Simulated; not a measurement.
{"formula": "KCuF3", "space_group": "I4/mcm", "property": "formation and cohesive energy", "units": {"formation energy": "eV per atom", "cohesive energy": "eV per atom"}, "notes": ["The measured volume is a single paper's, mostly at room temperature, and other papers' can differ from it by 1 or 2%.", "These energies are for 0 K, without zero-point motion, and without spin–orbit coupling unless their method names it.", "The starting structure is a measured one from the Crystallography Open Database, with 10 atoms in the primitive cell.", "The ground states with a U are in r²SCAN+U (U = 3 eV on Cu).", "Each ground state has the lowest of a few collinear magnetic orders, which needn't be the real crystal's.", "A method without structure_from relaxed the crystal itself. Its time sums all of its runs on this crystal, with any search of magnetic orders. A method with structure_from starts from that ground state, whose runs its time leaves out, and so does one with relaxed_again_from, which then relaxes the crystal by its own method. Runs on elements and free atoms, which many crystals share, are mostly left out too. Machines differ, so like runs' times can differ severalfold. K-points are counted before symmetry."], "calculated": {"the local density approximation": [{"method": "LDA", "program": "our DFT code", "notes": ["Its PAW files were made for PBE, and in tests two programs' LDA formation energies typically differed by 0.01 eV per atom, and by 0.02 in oxides."], "values": {"formation energy": -2.295}, "volume_above_measured_percent": -10.7, "magnetic_order": "none", "vCPU_hours": 0.32, "longest_run": "Our DFT code, LDA single point (20 atoms, 72 k-points, spin-polarised, light settings): 26 s on 4 vCPUs (Intel Xeon)", "notes_on_the_results": {"notes": ["Its relaxed structure has space group Pm-3m."]}}], "GGAs": [{"method": "BLYP", "program": "our DFT code", "values": {"formation energy": -2.208}, "volume_above_measured_percent": 9.5, "magnetic_order": "antiferromagnetic", "vCPU_hours": 0.74, "longest_run": "Our DFT code, BLYP single point with band energies (20 atoms, 150 k-points, bands at 67 k-points, spin-polarised): 97 s on 16 vCPUs (AMD EPYC)"}, {"method": "PBE", "program": "our DFT code", "values": {"formation energy": -2.093}, "volume_above_measured_percent": 5.5, "magnetic_order": "antiferromagnetic", "vCPU_hours": 0.71, "longest_run": "Our DFT code, PBE relaxation (10 atoms, 7×7×7 k-mesh, spin-polarised, 7 steps): 20 s on 16 vCPUs (AMD EPYC)"}, {"method": "PBEsol", "program": "our DFT code", "notes": ["The ground state's runs didn't search the filling of the open d or f shell, so a state of lower energy, perhaps with a gap, may have been missed."], "values": {"formation energy": -2.091}, "volume_above_measured_percent": -3.1, "magnetic_order": "antiferromagnetic", "vCPU_hours": 1.9, "longest_run": "Our DFT code, PBEsol relaxation (10 atoms, 7×7×7 k-mesh, spin-polarised, 10 steps): 82 s on 16 vCPUs (AMD EPYC)"}, {"method": "revPBE", "program": "our DFT code", "values": {"formation energy": -2.002}, "volume_above_measured_percent": 15.0, "magnetic_order": "antiferromagnetic", "vCPU_hours": 0.78, "longest_run": "Our DFT code, revPBE single point with band energies (20 atoms, 150 k-points, bands at 63 k-points, spin-polarised): 1.7 min on 16 vCPUs (Intel Xeon)"}, {"method": "RPBE", "program": "our DFT code", "values": {"formation energy": -2.018}, "volume_above_measured_percent": 17.7, "magnetic_order": "antiferromagnetic", "vCPU_hours": 0.45, "longest_run": "Our DFT code, RPBE single point with band energies (20 atoms, 150 k-points, bands at 7 k-points, spin-polarised): 19 s on 4 vCPUs (AMD EPYC)"}], "GGAs with dispersion forces": [{"method": "BEEF-vdW", "program": "VASP 6.6.1", "values": {"formation energy": -2.223}, "volume_above_measured_percent": 10.5, "magnetic_order": "antiferromagnetic"}, {"method": "optB86b-vdW", "program": "VASP 6.6.1", "values": {"formation energy": -2.231}, "volume_above_measured_percent": -1.0, "magnetic_order": "antiferromagnetic"}, {"method": "optB88-vdW", "program": "VASP 6.6.1", "values": {"formation energy": -2.304}, "volume_above_measured_percent": -0.3, "magnetic_order": "antiferromagnetic"}, {"method": "PBE+D3", "program": "our DFT code", "values": {"formation energy": -2.105}, "volume_above_measured_percent": 1.0, "magnetic_order": "antiferromagnetic", "vCPU_hours": 2.6, "longest_run": "Our DFT code, PBE+D3 relaxation (10 atoms, 7×7×7 k-mesh, spin-polarised, 8 steps): 2.0 min on 16 vCPUs (AMD EPYC)"}, {"method": "rev-vdW-DF2", "program": "VASP 6.6.1", "values": {"formation energy": -2.21}, "volume_above_measured_percent": -0.3, "magnetic_order": "antiferromagnetic"}, {"method": "revPBE+D3", "program": "our DFT code", "values": {"formation energy": -2.011}, "volume_above_measured_percent": 4.3, "magnetic_order": "antiferromagnetic", "vCPU_hours": 1.5, "longest_run": "Our DFT code, revPBE+D3 single point (20 atoms, 64 k-points, spin-polarised, light settings): 1.9 min on 4 vCPUs (Intel Xeon)"}, {"method": "rVV10", "program": "VASP 6.6.1", "values": {"formation energy": -2.265}, "volume_above_measured_percent": 0.9, "magnetic_order": "antiferromagnetic"}, {"method": "vdW-DF-cx", "program": "VASP 6.6.1", "values": {"formation energy": -2.154}, "volume_above_measured_percent": -3.6, "magnetic_order": "none", "notes_on_the_results": {"notes": ["Its relaxed structure has space group Pm-3m, to within 0.1 Å."]}}, {"method": "vdW-DF2", "program": "VASP 6.6.1", "values": {"formation energy": -2.393}, "volume_above_measured_percent": 7.2, "magnetic_order": "antiferromagnetic"}, {"method": "vdW-DF3-opt2", "program": "VASP 6.6.1", "values": {"formation energy": -2.236}, "volume_above_measured_percent": -1.6, "magnetic_order": "antiferromagnetic"}], "meta-GGAs": [{"method": "LAK", "program": "VASP 6.6.1", "values": {"formation energy": -2.575}, "volume_above_measured_percent": -0.7, "magnetic_order": "antiferromagnetic"}, {"method": "MS2", "program": "VASP 6.6.1", "values": {"formation energy": -2.141}, "volume_above_measured_percent": 0.5, "magnetic_order": "antiferromagnetic"}, {"method": "revTPSS", "program": "VASP 6.6.1", "notes": ["In our tests this functional took one or more elements, which it isn't run on, to energies that seem too low by over 0.1 eV per atom. A compound could do the same."], "values": {"formation energy": -2.038}, "volume_above_measured_percent": 0.6, "magnetic_order": "antiferromagnetic"}, {"method": "r²SCAN", "program": "our DFT code", "values": {"formation energy": -2.391, "cohesive energy": 3.87}, "volume_above_measured_percent": -1.6, "magnetic_order": "antiferromagnetic", "vCPU_hours": 0.46, "longest_run": "Our DFT code, r²SCAN single point (10 atoms, 8×8×8 k-mesh, spin-polarised): 17 s on 4 vCPUs (Intel Xeon)"}, {"method": "r²SCAN+D3", "program": "our DFT code", "values": {"formation energy": -2.401}, "volume_above_measured_percent": -3.1, "magnetic_order": "antiferromagnetic", "vCPU_hours": 0.78, "longest_run": "Our DFT code, r²SCAN+D3 single point with band energies (20 atoms, 150 k-points, bands at 45 k-points, spin-polarised): 73 s on 16 vCPUs (AMD EPYC)"}, {"method": "r²SCAN+D4", "program": "our DFT code", "values": {"formation energy": -2.394}, "volume_above_measured_percent": -2.4, "magnetic_order": "antiferromagnetic", "vCPU_hours": 0.47, "longest_run": "Our DFT code, r²SCAN+D4 relaxation (10 atoms, 7×7×7 k-mesh, spin-polarised, 7 steps): 28 s on 16 vCPUs (AMD EPYC)"}, {"method": "r²SCAN+rVV10", "program": "our DFT code", "values": {"formation energy": -2.426, "cohesive energy": 3.97}, "volume_above_measured_percent": -3.5, "magnetic_order": "antiferromagnetic", "vCPU_hours": 0.48, "longest_run": "Our DFT code, r²SCAN+rVV10 single point with band energies (20 atoms, 150 k-points, bands at 45 k-points, spin-polarised): 17 s on 16 vCPUs (Intel Xeon)"}, {"method": "r²SCAN-L", "program": "VASP 6.6.1", "notes": ["In our tests this functional took one or more elements, which it isn't run on, to energies that seem too low by over 0.1 eV per atom. A compound could do the same."], "values": {"formation energy": -2.266}, "volume_above_measured_percent": -1.0, "magnetic_order": "antiferromagnetic"}, {"method": "SCAN", "program": "VASP 6.6.1", "values": {"formation energy": -2.431}, "volume_above_measured_percent": -2.8, "magnetic_order": "antiferromagnetic"}], "functionals with a Hubbard U": [{"method": "r²SCAN+U", "program": "our DFT code", "is_fitted_to_such_measurements": true, "notes": ["The reference energies of O₂, F₂, Cl₂ and each metal with a U, and most values of U, were fitted to measured formation enthalpies, which may have included this crystal's."], "values": {"formation energy": -2.417}, "volume_above_measured_percent": -1.2, "magnetic_order": "antiferromagnetic", "vCPU_hours": 0.31, "longest_run": "Our DFT code, r²SCAN+U single point with band energies (20 atoms, 150 k-points, bands at 44 k-points, spin-polarised): 14 s on 16 vCPUs (AMD EPYC)"}], "hybrid functionals": [{"method": "B3LYP", "program": "our DFT code", "values": {"formation energy": -2.412}, "volume_above_measured_percent": 5.3, "magnetic_order": "antiferromagnetic", "vCPU_hours": 2.7, "longest_run": "Our DFT code, B3LYP single point (20 atoms, 32 k-points, spin-polarised): 2.2 min on 16 vCPUs (Intel Xeon)"}, {"method": "HSE06", "program": "our DFT code", "values": {"formation energy": -2.323}, "volume_above_measured_percent": 2.7, "magnetic_order": "antiferromagnetic", "vCPU_hours": 2.9, "longest_run": "Our DFT code, HSE06 single point (20 atoms, 32 k-points, spin-polarised): 3.2 min on 16 vCPUs (Intel Xeon)"}, {"method": "HSE06+D3", "program": "our DFT code", "values": {"formation energy": -2.332}, "volume_above_measured_percent": -1.5, "magnetic_order": "antiferromagnetic", "vCPU_hours": 3.1, "longest_run": "Our DFT code, HSE06+D3 single point (20 atoms, 32 k-points, spin-polarised): 3.1 min on 16 vCPUs (AMD EPYC)"}, {"method": "HSEsol", "program": "our DFT code", "values": {"formation energy": -2.325}, "volume_above_measured_percent": -2.5, "magnetic_order": "antiferromagnetic", "vCPU_hours": 5.2, "longest_run": "Our DFT code, HSEsol relaxation (20 atoms, 32 k-points, spin-polarised, 6 steps): 6.0 min on 16 vCPUs (AMD EPYC)"}, {"method": "PBE0", "program": "our DFT code", "values": {"formation energy": -2.334}, "volume_above_measured_percent": 2.4, "magnetic_order": "antiferromagnetic", "vCPU_hours": 3.5, "longest_run": "Our DFT code, PBE0 single point (20 atoms, 32 k-points, spin-polarised): 3.4 min on 16 vCPUs (Intel Xeon)"}, {"method": "r²SCAN0", "program": "our DFT code", "values": {"formation energy": -2.585}, "volume_above_measured_percent": -2.6, "magnetic_order": "antiferromagnetic", "vCPU_hours": 2.6, "longest_run": "Our DFT code, r²SCAN0 single point (20 atoms, 32 k-points, spin-polarised): 3.0 min on 16 vCPUs (Intel Xeon)"}, {"method": "r²SCANh", "program": "our DFT code", "values": {"formation energy": -2.463}, "volume_above_measured_percent": -1.6, "magnetic_order": "antiferromagnetic", "vCPU_hours": 2.3, "longest_run": "Our DFT code, r²SCANh single point (20 atoms, 32 k-points, spin-polarised): 1.9 min on 16 vCPUs (Intel Xeon)"}]}, "without_a_value": [{"methods": ["AM05 in VASP"], "why": "It ran, and gave no value of this that we count. Its report says: Elemental F couldn't be calculated in AM05, so there is no formation energy."}, {"methods": ["OFR2 in VASP"], "why": "Our set-up doesn't run it."}]}